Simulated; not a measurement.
{"formula": "Ag(AsF6)F", "space_group": "Pnma", "property": "surface energy and band edges", "of": {"face": "(0 0 1)", "termination": "2 F (out of AsF2), with F at 0.41 Å, As (out of AsF2) at 1.16 Å and F at 1.88 Å beneath it as cut"}, "method": {"name": "r²SCAN on a slab, with HSE06 for the band edges that are marked so", "program": "dft", "known_error": "Magnets with a gap are untested, and on ten faces of other crystals ionisation energies were on average 0.8 eV too low in r²SCAN and 0.4 eV off in HSE06, and up to 1.7 and 1.1 too low."}, "notes": ["The slab was started in the crystal's magnetic order, and no other was tried at the face.", "The band edges are the crystal's own, and leave out the face's states in the gap.", "The moments are sizes, for each element's outermost atoms, however deep those lie. Each is within a sphere whose radius is about 0.4 of its atom's shortest bond, so a change in that bond at the face changes the value by that alone.", "The cut isn't flat, but goes round some atoms.", "The cut breaks 11.1 Ag–F (2.40 to 2.42 Å) bonds per nm², for the two new faces together.", "The slab's atoms weren't shaken in DFT, so any distortion that orders the orbitals at the face may have been missed. In our tests with a U on six faces whose ions have a choice of orbitals, shaking lowered two surface energies, by 12 and 23%.", "The slab is bare and stoichiometric. A learned potential (PET-OMat) chose its cut and starting positions, from which r²SCAN relaxed it, with its middle held. A reconstruction may have been missed.", "The remaining notes are on the crystal's structure and ground state.", "r²SCAN can choose the wrong magnetic order, or give one to a crystal that really has none."], "caution": "The crystal's structure or ground state is in some doubt; see the notes after the results.", "structure": {"cell": {"a": 7.645, "b": 7.052, "c": 9.775}, "sites": [["Ag", "4c", 0.1367, 0.25, 0.2425], ["As", "4c", 0.3053, 0.25, 0.5601], ["F", "4c", 0.0134, 0.25, 0.0164], ["F", "4c", 0.1035, 0.25, 0.6334], ["F", "4c", 0.3899, 0.25, 0.1839], ["F", "8d", 0.1215, 0.5747, 0.1718], ["F", "8d", 0.2397, 0.0771, 0.4412]], "relaxed_in": "r²SCAN", "starting_structure": "a measured one from the Crystallography Open Database", "slab": {"atoms": 108, "thickness_A": 29.3, "surface_cell": {"a": 7.05, "b": 7.64, "gamma": 90.0}}}, "values": {"surface_energy_J_per_m2": 0.29, "ionisation_energy_eV": 9.86, "electron_affinity_eV": 8.8, "ionisation_energy_hse06_eV": 11.12, "electron_affinity_hse06_eV": 8.19, "gap_at_face_eV": 0.51, "empty_surface_states_below_conduction_bottom_eV": 0.55, "tensile_surface_stress_averaged_over_directions_N_per_m": 0.6, "outer_atoms_move_out_from_slab_middle_A": {"F": -0.21}, "moment_within_spheres_of_topmost_atoms_μB": {"Ag": 0.42}, "their_moment_within_spheres_in_the_crystal_μB": {"Ag": 0.47}}, "ground_state": {"method": "r²SCAN", "program": "dft", "energy_above_hull_meV_per_atom": 0, "magnetic_order": "antiferromagnetic"}, "notes_on_the_results": {"notes": ["Another cut of this face gives 0.18 J/m².", "The remaining notes are on the crystal's structure and ground state.", "Without a U, the gap in r²SCAN of a compound with moments on an open d shell can be several times too narrow."]}, "run_times": {"this_property": ["The learned potential PET-OMat, first guess at the structure, which DFT may not use (36 atoms): 11 s on 4 vCPUs (AMD EPYC).", "The learned potential PET-OMat, screening and relaxations of candidate slabs, 4 runs: from 2.5 min (at most 96 atoms, 1 face) to 15 min (at most 200 atoms, 8 faces) on 16 vCPUs, summing to 27 min.", "r²SCAN relaxation in a fixed cell, 8 runs (spin-polarised, cell with vacuum): from 1.7 min (72 atoms, 6 k-points, 6 steps) to 6.9 min (108 atoms, 12 k-points, 7 steps) on 16 vCPUs (AMD EPYC), summing to 28 min.", "r²SCAN single point, 15 runs (spin-polarised): from 22 s (36 atoms, 36 k-points) to 3.5 min (108 atoms, 16 k-points, cell with vacuum) on 16 vCPUs (AMD EPYC), summing to 21 min.", "r²SCAN single point with band energies, 5 runs (spin-polarised): from 16 s (36 atoms, 3×3×3 k-mesh, bands at 1 k-point) to 7.0 min (108 atoms, 16 k-points, bands at 16 k-points, cell with vacuum) on 16 vCPUs (AMD EPYC), summing to 23 min.", "HSE06 single point with band energies (36 atoms, 3×3×3 k-mesh, bands at 4 k-points, spin-polarised): 65 s on 32 vCPUs (AMD EPYC).", "HSE06 single point, 4 runs (72 atoms, spin-polarised, cell with vacuum): from 2.2 min (2 k-points) to 14 min (9 k-points) on 16 vCPUs (AMD EPYC), summing to 29 min.", "Together these used 35 vCPU-hours.", "These runs were for 4 cuts of its faces together."]}}